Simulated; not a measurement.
{"formula": "C10H14CrN2NaO8", "space_group": "C2/c", "property": "refractive index and optical absorption", "method": {"name": "r²SCAN+rVV10 by independent particles, moved to HSE06's gap, without excitons, local fields, phonons or spin–orbit coupling", "program": "dft", "known_error": "We have no test on magnets, and in our tests on 54 other crystals with direct gaps over 1.2 eV, it missed the refractive index measured below the gap by 3% on average."}, "notes": ["In a magnet one shift for all transitions is crude, and those within an ion's own shell, which colour many such crystals, are missing. Local fields would lower the index and the absorption most for light polarised perpendicular to its layers. In our tests on four layered semiconductors, that index less the one within the layers was 0.2 to 0.6 too high, so a large birefringence may be half the real one, and a small one many times too small or of the wrong sign.", "The onsets share the error of HSE06's gap. In our tests on 44 magnetic insulators of 3d metals, HSE06 missed the measured gap, mostly an edge of absorption, by 0.7 eV on average, and was usually too wide.", "The remaining notes are on the crystal's structure and ground state.", "Without a U, the gap in r²SCAN+rVV10 of a compound with moments on an open d shell can be several times too narrow.", "r²SCAN+rVV10 can choose the wrong magnetic order, or give one to a crystal that really has none."], "caution": "The crystal's structure or ground state is in some doubt; see the notes after the results.", "structure": {"cell": {"a": 16.426, "b": 6.09, "c": 13.569, "beta": 113.23}, "sites": [["Na", "4e", 0, 0.4761, 0.25], ["Cr", "4a", 0, 0, 0], ["C", "8f", 0.108, 0.2009, 0.6894], ["C", "8f", 0.1134, 0.1531, 0.4096], ["C", "8f", 0.1456, 0.3169, 0.096], ["C", "8f", 0.166, 0.0292, 0.9835], ["C", "8f", 0.1739, 0.0604, 0.6645], ["O", "8f", 0.0274, 0.2064, 0.6191], ["O", "8f", 0.0404, 0.2099, 0.4177], ["O", "8f", 0.1335, 0.308, 0.7732], ["O", "8f", 0.1391, 0.2342, 0.3439], ["N", "8f", 0.1326, 0.0808, 0.0676], ["H", "8f", 0.1042, 0.4142, 0.0269], ["H", "8f", 0.1264, 0.3475, 0.1628], ["H", "8f", 0.157, 0.173, 0.9321], ["H", "8f", 0.2084, 0.0431, 0.2339], ["H", "8f", 0.2154, 0.359, 0.1197], ["H", "8f", 0.2366, 0.0115, 0.5193], ["H", "8f", 0.2239, 0.1672, 0.655]], "relaxed_in": "r²SCAN+rVV10", "starting_structure": "a measured one from the Crystallography Open Database"}, "values": {"refractive_index_at_long_wavelengths": 1.63, "electronic_permittivity": 2.66, "refractive_index_at_589_nm": 1.65, "refractive_index_at_589_nm_by_polarisation": {"along b": 1.59, "at 47° from c": 1.67, "at 24° from a": 1.68}, "birefringence_at_long_wavelengths": 0.09, "birefringence_at_589_nm": 0.097, "abbe_number": 57, "onset_of_direct_absorption_at_1_per_μm_eV": 6.37, "onset_above_band_gap_eV": 0.89, "onset_of_direct_absorption_at_10_per_μm_eV": 6.53, "direct_absorption_at_589_nm_per_μm": 0, "efficiency_of_an_ideal_solar_cell_0.5_μm_thick_by_direct_absorption_percent": 0.0}, "ground_state": {"method": "r²SCAN+rVV10", "program": "dft", "energy_above_hull_meV_per_atom": 155, "magnetic_order": "ferromagnetic", "kind_of_order_is_decided_in_this_method": false}, "notes_on_the_results": {"notes": ["Every transition is moved up by 1.90 eV, which makes the least direct gap 5.51 eV, as in HSE06. The band gap in HSE06 is 5.48 eV, and without phonons nothing is absorbed between the two.", "The transition across r²SCAN+rVV10's least direct gap, at Γ, is forbidden or nearly so: its Kane energy 2|p|²/m is under 0.01 eV. The first transition at that point whose mean Kane energy is 1 eV or more lies 1.14 eV higher.", "Direct absorption that is under 1 per μm, but can still matter in a thick piece, begins at the least direct gap of 5.51 eV.", "Some polarisation reaches 1 per μm at 6.35 eV, and at 6.52 eV all of them do, a spread of 0.17 eV. The first polarisation lies at 49° from a and the last along c, 63° apart.", "Up to 13 eV, the mean ε₂, smoothed by 0.1 eV, has 5 peaks, of which the lowest in energy and the most prominent are 1.1 at 6.9 eV, 2.1 at 7.7 eV, 2.1 at 8.2 eV and 2.0 at 11.2 eV.", "The remaining notes are on the crystal's structure and ground state.", "Its volume ends 6% smaller than in the measured structure from which it began. The calculation leaves out thermal and zero-point expansion.", "The magnetic order is undecided, since the lowest states are too close to rank with confidence."]}, "run_times": {"this_property": ["HSE06 single point with band energies (72 atoms, 15 k-points, bands at 5 k-points, spin-polarised): 57 s on 32 vCPUs (AMD EPYC).", "r²SCAN+rVV10 single point with independent-particle optics (72 atoms, 72 k-points, 36-point k-mesh for the optics, 309 bands, k·p interpolation between the k-points, spin-polarised): 2.1 min on 16 vCPUs (AMD EPYC).", "r²SCAN+rVV10 single point with independent-particle optics (72 atoms, 72 k-points, 1 k-point for the optics, 114 empty bands, spin-polarised): 77 s on 16 vCPUs (AMD EPYC).", "Together these used 84 vCPU-minutes."]}}